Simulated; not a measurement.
{"formula": "CaCoGa3", "space_group": "Pnma", "property": "relaxed structure and formation energy", "method": {"name": "r²SCAN", "program": "dft", "known_error": "On magnetic metals in our tests, it missed measured formation enthalpies by 0.08 eV per atom and volumes by 2% on average. Its competing phases and elements may have used any of our builds. Put on one zero, their energies agreed within 0.13 meV per atom in nine of ten, but about one magnetic run in fifty ended in another state."}, "notes": ["A learned potential took the relaxation's first steps, and DFT finished it. No distortion of lower symmetry was looked for, except any that an order of spins or orbitals brings, so the crystal may be unstable against one.", "The hull is built from a list of measured and predicted phases of these elements, in the same method. Most of those were relaxed by a learned potential and then loosely by DFT, which in a few left the potential's cell as it was.", "In our tests the cohesive energies of 22 transition metals missed by 0.4 eV per atom on average, and a compound carries its elements' errors in proportion.", "The states at the Fermi level are averaged over about 0.1 eV.", "A label such as Ga1 counts that element's sites, in the structure's order.", "The formation energy is relative to fcc Ca, ferromagnetic fcc Co (lower in r²SCAN than its usual form) and α-Ga.", "Our list of phases has no other structure of this formula, so none was compared.", "r²SCAN puts the magnetic metals Cr, Fe and Co too low in energy beside many of their compounds, so one that has been made can seem unstable, most of all where that element is among its competing phases. In our tests, the formation energies of CoSb, Co₂P, Zr₂Co, HfCo₂, FeGe, FeSi and Cr₃Si lay about 0.1 to 0.2 eV per atom above measured ones, but those of Pt's alloys with Cr or Fe (CrPt₃, FePt, FePt₃ and Fe₃Pt) lay about as far below.", "r²SCAN can give a metal moments that are too large, or that the real one lacks, and can choose the wrong order."], "values": {"formation_energy_eV_per_atom": -0.362, "energy_above_hull_meV_per_atom": 75, "cohesive_energy_eV_per_atom": 3.43, "band_gap_eV": 0.0, "states_at_fermi_level_per_eV_per_atom": 0.53, "unenhanced_sommerfeld_coefficient_mJ_per_K2_per_mol_of_atoms": 1.24, "density_g_per_cm3": 5.82, "volume_Å3_per_atom": 17.59, "magnetic_order": "antiferromagnetic", "kind_of_order_is_decided_in_this_method": true, "net_moment_μB_per_formula_unit": 0.0, "dimensions_of_bonding": 3, "is_polar": false, "nearest_neighbours_Å": {"Co–Ga": 2.34, "Ca–Ga": 3.01}, "neighbours": {"Ca": "11 Ga at 3.01 to 3.66 Å, 2 Co at 3.10 Å and 2 Ca at 3.72 Å [2 more Co at 3.70 to 3.72 Å]", "Co": "7 Ga at 2.34 to 2.52 Å and 2 Ca at 3.10 Å", "Ga1": "3 Co (1 at 2.45 and 2 at 2.52 Å), 6 Ga at 2.63 to 2.99 Å and 3 Ca (2 at 3.01 and 1 at 3.13 Å) [distorted cuboctahedron]", "Ga2": "2 Co at 2.46 Å, 6 Ga at 2.63 to 2.96 Å and 4 Ca (2 at 3.07, 1 at 3.32 and 1 at 3.66 Å)", "Ga3": "2 Co at 2.34 and 2.36 Å (161° apart), 6 Ga (2 at 2.88, 2 at 2.96 and 2 at 2.99 Å) and 4 Ca (2 at 3.19, 1 at 3.28 and 1 at 3.38 Å) [distorted cuboctahedron]"}, "lowest_mixture_of_other_formulas": [{"formula": "CaGa2", "space_group": "P6_3/mmc", "share_of_atoms": 0.6, "formation_energy_eV_per_atom": -0.601, "structure_is_from": "the Materials Project"}, {"formula": "CoGa", "space_group": "Pm-3m", "share_of_atoms": 0.4, "formation_energy_eV_per_atom": -0.189, "structure_is_from": "the Materials Project"}], "energy_above_that_mixture_meV_per_atom": 75}, "structure": {"cell": {"a": 8.199, "b": 4.059, "c": 10.573}, "sites": [["Ca", "4c", 0.19, 0.25, 0.0082], ["Co", "4c", 0.1067, 0.25, 0.3524], ["Ga", "4c", 0.0545, 0.25, 0.5801], ["Ga", "4c", 0.3584, 0.25, 0.7231], ["Ga", "4c", 0.3794, 0.25, 0.2814]], "relaxed_in": "r²SCAN", "before_relaxation": {"source": "a calculated one from the Alexandria database", "space_group": "Pnma", "cell": {"a": 8.292, "b": 4.112, "c": 10.571}, "sites": [["Ca", "4c", 0.1915, 0.25, 0.0083], ["Co", "4c", 0.1053, 0.25, 0.3517], ["Ga", "4c", 0.0552, 0.25, 0.5809], ["Ga", "4c", 0.356, 0.25, 0.7225], ["Ga", "4c", 0.3797, 0.25, 0.2843]]}}, "run_times": {"relaxation_and_ground_state": ["The learned potential PET-OMat, first guess at the structure, which DFT may not use (20 atoms): 18 s on 4 vCPUs (Intel Xeon).", "r²SCAN single point, 3 runs (20 atoms): from 51 s to 66 s (both of those: 36 k-points, spin-polarised) on 4 vCPUs (Intel Xeon), summing to 2.8 min.", "r²SCAN single point, 24 runs (spin-polarised): from 13 s (20 atoms, 144 k-points, light settings) to 86 s (40 atoms, 72 k-points, light settings) on 16 vCPUs, summing to 19 min.", "r²SCAN relaxation, 5 runs (spin-polarised): from 26 s (20 atoms, 120 k-points, 4 steps) to 3.7 min (40 atoms, 72 k-points, 5 steps) on 16 vCPUs, summing to 6.8 min.", "r²SCAN single point with band energies (40 atoms, 144 k-points, bands at 96 k-points, spin-polarised): 6.8 min on 16 vCPUs (Intel Xeon).", "Together these used 8.9 vCPU-hours."]}}